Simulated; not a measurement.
{"formula": "Ti2Ni2GaSb", "space_group": "I-42d", "property": "point defect", "of": {"defect": "Ga vacancy"}, "method": {"name": "DD-RSH-CAM supercell at one k-point, with the atoms held where r²SCAN left them after a search in PBEsol, and corrected for its size", "program": "VASP 6.6.1, with our DFT code for the band gap and the permittivities, and pydefect 0.10.1 for the correction"}, "notes": ["Charges from +3 to −3 were calculated, in a supercell of 60 atoms whose images lie 10.8 Å apart. There, at one mean-value k-point, away from Γ, VASP relaxed 17 defect structures with PBEsol, and then, with r²SCAN, the best at each charge that the defect held. A relaxation stops, often at its first step in the second functional, once it is predicted to gain under 4 meV more in the first or 8 meV in the second, and that gain is counted. One that runs out of steps may have up to 50 meV left. The size correction (after Kumagai and Oba) uses a static permittivity of 28 to 29 by axis.", "The remaining notes are on the crystal's structure and ground state.", "In an intermetallic compound, boride, carbide or silicide of a transition metal, the gap in r²SCAN can be too wide as well as too narrow."], "caution": "Some of these results are doubtful; see the notes after them.", "values": {"stable_charges": null, "transition_levels": null}, "structure": {"cell": {"a": 5.783, "c": 11.537}, "sites": [["Ti", "8c", 0, 0, 0.2422], ["Ni", "8d", 0.2453, 0.25, 0.125], ["Ga", "4a", 0, 0, 0], ["Sb", "4b", 0, 0, 0.5]], "relaxed_in": "r²SCAN", "starting_structure": "a calculated one from the Open Quantum Materials Database"}, "ground_state": {"method": "r²SCAN", "program": "our DFT code", "energy_above_hull_meV_per_atom": 0, "magnetic_order": "none"}, "notes_on_the_results": {"notes": ["VASP then ran DD-RSH-CAM on seven of the defect's structures and on the perfect cell, with the atoms held. Those are the states that were stable in r²SCAN or might become so, and the hybrid hasn't tested any other charge. The valence-band top is the perfect cell's highest level, moved by r²SCAN's step from its k-point to the true top, and the gap of 0.3 eV is DD-RSH-CAM's by our DFT code. These values leave out spin–orbit coupling, which hardly changes the ground state's gap. DD-RSH-CAM's share of exact exchange falls from 100% at short range to 5% at long range, which is the inverse of the crystal's electronic permittivity, and is half way between at 0.3 Å. Where a band edge is made of d levels whose shell isn't full, DD-RSH-CAM's gap can be far too wide: by 1 to 3 eV in the monoxides from MnO to NiO (Liu et al., 2020, J. Phys.: Condens. Matter 32, 015502). In our tests it is 0.7 eV too wide in TiO₂, whose shell is empty, and in LiCoO₂, whose cobalt has no moment, it is 6.5 eV where HSE06 gives 4.2.", "Its levels in DD-RSH-CAM aren't settled, since not every run finished soundly.", "Counting from the valence-band top, the study from r²SCAN's energies, in HSE06's gap of 0.7 eV, has (+3/+2) at 0.20 eV; (+2/+1) at 0.30 eV; (+1/0) at 0.41 eV. That puts (+3/+2) 0.51 eV, (+2/+1) 0.42 eV and (+1/0) 0.30 eV below HSE06's conduction-band bottom.", "These further numbers aren't settled. By DD-RSH-CAM's own states, at +3 and −3, the charge is +3 throughout the gap."], "on_the_method": {"known_error": "This sort of defect wasn't checked systematically, but donors' levels deeper than 0.1 eV were 0.4 eV from measured ones on average, and anion vacancies' 0.2 eV."}}, "run_times": {"this_property": ["Our DFT code, r²SCAN DFPT permittivity and Born charges with their ground state (12 atoms, 200 k-points, further k-points of its own for the field's response): 21 s on 16 vCPUs (AMD EPYC).", "Our DFT code, RPA@r²SCAN dielectric matrix at one q-point with its ground state (12 atoms, 4 k-points, 805 empty bands, 150 eV screening cutoff): 14 s on 16 vCPUs (AMD EPYC).", "Our DFT code, DD-RSH-CAM single point (12 atoms, 75 k-points): 71 s on 16 vCPUs (Intel Xeon).", "Our DFT code, DD-RSH-CAM's screened stand-in single point with band energies (12 atoms, 75 k-points, bands at 2 k-points): 82 s on 16 vCPUs (AMD EPYC).", "Our DFT code, r²SCAN single point (12 atoms, 75 k-points): 10 s on 4 vCPUs (AMD EPYC).", "Our DFT code, HSE06 single point with band energies (12 atoms, 75 k-points, bands at 2 k-points): 1.9 min on 16 vCPUs (AMD EPYC).", "Our DFT code, r²SCAN single point with band energies (12 atoms, 5×5×5 k-mesh, bands at 4 k-points): 13 s on 4 vCPUs (AMD EPYC).", "Our DFT code, r²SCAN DFPT Γ-point phonons, permittivity and Born charges with their ground state (12 atoms, 200 k-points, further k-points of its own for the field's response): 89 s on 16 vCPUs (AMD EPYC).", "pydefect, finite-size charge corrections, 22 runs: 2 to 3 s each on 4 vCPUs (AMD EPYC), summing to 48 s.", "Its runs, timed or not, include those on the perfect crystal, and the semilocal search for the defect's structures."]}}